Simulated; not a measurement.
{"formula": "LaV3O9", "space_group": "P2_1/m", "property": "point defect", "of": {"defect": "Cr on V's site", "site": ["V", "4f", 0.4441, 0.5725, 0.3011]}, "method": {"name": "HSE06 supercell at one k-point, with the atoms held where r²SCAN left them after a search in PBEsol, and corrected for its size", "program": "VASP 6.6.1, with our DFT code for the band gap and the permittivities, and pydefect 0.10.1 for the correction", "known_error": "Twelve levels of V to Ni in five semiconductors, none an oxide or halide, lay 0.2 eV too near the valence band on average and up to 0.75."}, "notes": ["Where Cr has a partly filled d or f shell, its levels are less sure, since its structures and spins are r²SCAN's, and a hybrid too can misplace such a shell.", "Only the nearest neighbours are listed, so longer bonds may be left out.", "In such a compound of V, HSE06's gap may be too wide as well as too narrow, and the levels' depths err with it.", "The remaining notes are on the crystal's structure and ground state.", "In our tests on thirteen oxides of pentavalent V, the gap in r²SCAN was from 13% narrower than the measured one to 30% wider, and more often wider."], "caution": "Some of these results are doubtful; see the notes after them.", "structure": {"cell": {"a": 4.974, "b": 9.489, "c": 7.44, "beta": 100.25}, "sites": [["La", "2e", 0.0784, 0.25, 0.0009], ["V", "2e", 0.7358, 0.25, 0.3487], ["V", "4f", 0.4441, 0.5725, 0.3011], ["O", "2e", 0.0654, 0.25, 0.3532], ["O", "2e", 0.6141, 0.25, 0.125], ["O", "2e", 0.7165, 0.25, 0.723], ["O", "4f", 0.2227, 0.0089, 0.1442], ["O", "4f", 0.2817, 0.1096, 0.7815], ["O", "4f", 0.3883, 0.5926, 0.5598]], "relaxed_in": "r²SCAN", "starting_structure": "a calculated one from the Materials Project"}, "values": {"host_band_gap_eV": 4.2, "stable_charges": [1, 0, -1], "transition_levels": [{"charges": "+1/0", "above_valence_band_eV": 1.62, "below_conduction_band_eV": 2.58}, {"charges": "0/-1", "above_valence_band_eV": 2.82, "below_conduction_band_eV": 1.39}]}, "ground_state": {"method": "r²SCAN", "program": "our DFT code", "energy_above_hull_meV_per_atom": 14, "magnetic_order": "none"}, "notes_on_the_results": {"notes": ["Charges from +1 to −1 were calculated, in a supercell of 78 atoms whose images lie 9.5 Å apart. There, at one mean-value k-point, away from Γ, VASP relaxed 14 defect structures with PBEsol, and then, with r²SCAN, the best at each charge that the defect held. A relaxation stops, often at its first step in the second functional, once it is predicted to gain under 4 meV more in the first or 8 meV in the second, and that gain is counted. One that runs out of steps may have up to 50 meV left. The size correction (after Kumagai and Oba) uses a static permittivity of 10 to 20 by axis. Of two sites it is on the one that is lowest at a charge of +1, by 0.03 eV in PBEsol. Its other charges were started only there, and on another site its levels may differ.", "VASP then ran HSE06 on three of the defect's structures and on the perfect cell, with the atoms held. Those are the states that were stable in r²SCAN or might become so, and the hybrid hasn't tested any other charge. The valence-band top is the perfect cell's highest level, moved by r²SCAN's step from its k-point to the true top, and the gap of 4.2 eV is HSE06's by our DFT code.", "As the Fermi level rises through the gap, the defect's charge goes from +1 to 0, then −1. (+1/0) lies 1.62 eV above the valence-band top and 2.58 eV below the conduction-band bottom. (0/−1) lies 2.82 eV above the valence-band top and 1.39 eV below the conduction-band bottom.", "Counting from the valence-band top, the study from r²SCAN's energies, in the same gap, has (+1/0) at 2.01 eV; (0/−1) at 3.13 eV.", "At a charge of +1, it has 5 O at 1.59 to 1.94 Å, where V had 5 O at 1.63 to 2.00 Å. At a charge of 0, with one unpaired electron and 86% of the atoms' spin on one Cr, it has 5 O at 1.62 to 1.97 Å, where V had 5 O at 1.63 to 2.00 Å. At a charge of −1, with two unpaired electrons and 93% of the atoms' spin on one Cr, it has 5 O at 1.69 to 2.00 Å, where V had 5 O at 1.63 to 2.00 Å.", "At a charge of 0, HSE06 leaves a force of 1.1 eV/Å, net of any in the perfect cell, on an atom, so that state might gain up to some tenths of an eV by relaxing."]}, "run_times": {"this_property": ["Our DFT code, r²SCAN single point (26 atoms, 24 k-points): 10 s on 4 vCPUs (AMD EPYC).", "Our DFT code, HSE06 single point with band energies (26 atoms, 24 k-points, bands at 3 k-points): 2.2 min on 16 vCPUs (AMD EPYC).", "Our DFT code, r²SCAN single point with band energies (26 atoms, 63 k-points, bands at 4 k-points): 9 s on 16 vCPUs (AMD EPYC).", "Our DFT code, r²SCAN DFPT Γ-point phonons, permittivity and Born charges with their ground state (26 atoms, 48 k-points, further k-points of its own for the field's response): 98 s on 16 vCPUs (AMD EPYC).", "pydefect, finite-size charge corrections, 14 runs: 1 to 3 s each on 4 vCPUs (AMD EPYC), summing to 28 s.", "Its runs, timed or not, include those on the perfect crystal, and the semilocal search for the defect's structures."]}}